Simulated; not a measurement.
{"property": "adsorption energy beyond DFT", "adsorbate": "NH3", "adsorbate_name": "ammonia", "adsorbate_formula": "H3N", "surface": "bare NiSi(010), in the setting Pnma, whose b is the shortest axis", "series": ["Adsorption of the hydrides of C, N, O and F on bare NiSi(010), in the setting Pnma, whose b is the shortest axis, changing the element", "Adsorption of the hydrides of group 15 on bare NiSi(010), in the setting Pnma, whose b is the shortest axis, changing the element", "Adsorption of ammonia and the methylamines on bare NiSi(010), in the setting Pnma, whose b is the shortest axis, changing the number of methyl groups", "Adsorption of ammonia and the primary amines, RNH2, on bare NiSi(010), in the setting Pnma, whose b is the shortest axis, changing the group R", "Adsorption of NHx on bare NiSi(010), in the setting Pnma, whose b is the shortest axis, changing the number of H", "Adsorption of NH3 on bare silicides and aluminides, changing the compound"], "definition": "The energy of the slab with one adsorbate, less those of the relaxed clean slab and the free adsorbate, so that a negative one means binding. It has no zero-point, thermal or spin–orbit term.", "slab": "The slab was cut from the bulk crystal, with 5 atomic layers. The lowest 2 are held at the bulk's places. Its cell has 40 Ni and 40 Si, and one adsorbate on one side, which is 0.89 per nm².", "structures": "A value beyond DFT is from single points on r²SCAN+rVV10's lattice and structures, and not at its own minimum. The structure with the adsorbate is the lowest found in which it stays whole, from poses that learned potentials proposed. Its N is bonded to 1 Si of the surface.", "methods": {"RPA": "Exact exchange and the RPA's correlation on PBEsol's orbitals, with PAW, cutoffs of 570 eV for the orbitals and 200 eV for the response, and the DFT code's own corrections for that cutoff and for the mesh. It takes the whole slab, without spin, in a cell 22 Å high, with a shifted 2×2 mesh, and the free adsorbate in a box. The slab has Fermi–Dirac smearing of 0.1 eV.", "the functionals": "Plane-wave PAW DFT, with a dipole correction and Gaussian smearing of 0.2 eV, extrapolated to none. r²SCAN+rVV10 relaxed the slabs at a cutoff of 570 eV with a shifted 2×2 mesh, and their energies are single points with a shifted 3×3 mesh. rev-vdW-DF2, vdW-DF2 and RPBE each relaxed the lowest structure and its references again, with no search of its own (so a looser form may be lower in it) and with the slab scaled to its own lattice, at 510 eV (570 for vdW-DF2). The free adsorbate is in a box, at Γ with 0.01 eV of smearing. The DFT code's cutoffs are the middle of a smooth edge, and its single points have its search for lower electronic states. The slab's runs have no spin."}, "known_errors": {"beyond DFT": "This sort of face and adsorbate is unchecked against measurements. In tests of convergence alone, a finer mesh or a higher response cutoff moved the RPA by 0.01 eV (1%) on average.", "the functionals": "This sort of face wasn't checked against measurements. On others r²SCAN+rVV10 mostly bound small adsorbates too strongly, with mean errors of 23% for atoms, radicals and CO on bare metals, 31% for other molecules there and 41% on bare conducting compounds. Against the RPA on its own structures, on Cu, Ru, Mo and TiN, r²SCAN+rVV10 bound molecules more strongly by 0.42 eV on average (44%, in 38 cases), and atoms and radicals by 0.45 eV (12%, in 17). rev-vdW-DF2 did so by 21% and 13%. In 70 random cases, two searches that were at least as thorough as this one differed by over 0.05 eV in five (by up to 1.2 eV, or about 50%), and in a sixth only one of them found a minimum with the molecule whole. So a lower structure is missed in a few per cent or more. In 25 cases, 1.3 to 2 times the area moved the energy by 0.02 eV on average (1%), and 0.19 at most. On ten metallic faces two more held layers moved CO's and O's energies by 0.06 eV on average (2%), and by 0.13 at most."}, "notes": ["This five-layer slab takes a (1×2) distortion of up to 0.5 Å, which is calculated and not a measured one, and an adsorbate can change it.", "The energies here count from a higher, metastable form."], "adsorption_energy_eV": {"RPA": -1.1, "r²SCAN+rVV10": -1.31, "rev-vdW-DF2": -1.13, "vdW-DF2": -0.74, "RPBE": -0.7}, "agreement": "All the methods agree on the sign.", "structure": {"about": "In Å, from the slab's nearest atom, with z along the outward normal.", "cell_ang": [[10.179, 0.0, 0.0], [0.0, 11.095, 0.0], [0.0, 0.0, 24.0]], "adsorbate": ["N 0.41 -0.75 1.75", "H 0.01 -1.69 1.83", "H 0.05 -0.16 2.49", "H 1.42 -0.84 1.86"], "nearest_atoms_of_the_slab": ["Si 0.00 0.00 0.00", "Si 2.58 -2.72 0.03", "Ni 0.86 -4.12 -0.03", "Si -2.52 -2.68 0.08", "Ni 0.97 -1.66 -1.44", "Ni -1.70 1.45 -0.05", "Ni 0.89 2.19 -0.13", "Ni 3.41 1.43 -0.02", "Si 1.91 0.55 -1.43", "Ni -1.57 -1.05 -1.35", "Si -0.66 -3.27 -1.45", "Ni 3.52 -1.06 -1.39"]}, "run_times": ["the RPA on PBEsol's orbitals, in the DFT code, 2 runs (80 to 84 atoms): 186 to 190 s each on one H200.", "the RPA on PBEsol's orbitals, for the free adsorbate, in the DFT code (4 atoms): 13 s on one H100."]}